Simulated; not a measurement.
{"formula": "SrCaMnGaO5", "space_group": "C2", "property": "band gap and magnetic moments under pressure", "method": {"name": "r²SCAN+U (U = 1.7 eV on Mn), from cells of slightly less and more volume with the shape and atoms relaxed, at 0 K", "program": "dft", "known_error": "In our tests of r²SCAN on nine mostly stiff crystals without moments, the gap's dE/d ln V was on average 1.0 eV from the measured one and its dE/dP 7 meV per GPa, though a soft crystal's error per GPa can be many times that, and those tests say nothing of a magnet's slopes."}, "notes": ["The remaining notes are on the crystal's structure and ground state.", "In our tests on oxides, the gap in r²SCAN with a U missed measured ones by 0.5 eV on average, and was about as often too wide as too narrow.", "r²SCAN+U can choose the wrong magnetic order, or give one to a crystal that really has none."], "caution": "The crystal's structure or ground state is in some doubt; see the notes after the results.", "structure": {"cell": {"a": 16.668, "b": 5.318, "c": 5.486, "beta": 108.98}, "sites": [["Sr", "4c", 0.1153, 0, 0.0989], ["Ca", "4c", 0.1075, 0.5091, 0.6303], ["Mn", "2a", 0, 0.497, 0], ["Mn", "2b", 0, 0.9973, 0.5], ["Ga", "4c", 0.2498, 0.0369, 0.6825], ["O", "4c", 0.0076, 0.2517, 0.2631], ["O", "4c", 0.0076, 0.7443, 0.258], ["O", "4c", 0.1441, 0.9514, 0.6841], ["O", "4c", 0.1464, 0.4844, 0.076], ["O", "4c", 0.2398, 0.3871, 0.6173]], "relaxed_in": "r²SCAN+U (U = 1.7 eV on Mn)", "starting_structure": "a calculated one from the Materials Project"}, "values": {"gap_slope_with_pressure_meV_per_GPa": 11.5, "gap_slope_with_log_volume_eV": -1.52, "least_direct_gap_slope_with_log_volume_eV": -1.96, "log_moment_slope_with_log_volume": 0.23, "hydrostatic_bulk_modulus_GPa": 132}, "ground_state": {"method": "r²SCAN+U", "program": "dft", "energy_above_hull_meV_per_atom": 0, "band_gap_eV": 1.33, "magnetic_order": "ferrimagnetic"}, "notes_on_the_results": {"notes": ["With 2% less and more volume (steps of 0.02 in ln V), and the shape and atoms relaxed, in the same magnetic order, the pressure changes by +2.77 and −2.52 GPa, which is a bulk modulus of 132 GPa. Each 1% of volume changes a by 0.34%, b by 0.33% and c by 0.34%, and the angles too.", "The r²SCAN+U gap changes by +28 meV when squeezed and by −33 meV when stretched, so dE/d ln V is −1.52 eV and dE/dP is 11.5 meV per GPa.", "The least direct gap changes by +36 meV when squeezed and by −42 meV when stretched, so its dE/d ln V is −1.96 eV and its dE/dP is 14.8 meV per GPa.", "The integral of the spin density's size, which is 0.45 μB per atom, changes by −0.46% when squeezed and by +0.47% when stretched, so d ln m/d ln V is 0.23.", "The remaining notes are on the crystal's structure and ground state.", "Its opposed Mn moments are equal, as in an antiferromagnet, and it counts as ferrimagnetic only because no symmetry relates their sites.", "Against the structure on which the magnetic orders were first compared, the lowest one's relaxation strains the crystal by up to 2.4% and shifts atoms by up to 0.05 Å."]}, "run_times": {"this_property": ["r²SCAN+U relaxation in a fixed cell, 7 runs (18 atoms, 200 k-points, spin-polarised): from 48 s (2 steps) to 1.9 min (5 steps) on 16 vCPUs (AMD EPYC), summing to 9.7 min.", "r²SCAN+U single point with band energies, 3 runs (18 atoms, 200 k-points, spin-polarised): from 33 s to 49 s (both of those: bands at 50 k-points) on 16 vCPUs (AMD EPYC), summing to 2.1 min.", "Together these used 3.1 vCPU-hours."]}}